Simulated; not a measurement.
{"formula": "AgMgScF6", "space_group": "P-31c", "property": "band gap", "method": {"name": "HSE06, without phonons or spin–orbit coupling, but for the values that name the coupling", "program": "dft", "known_error": "In our tests on ten ionic halides to which it gave 4 to 6 eV, HSE06 was 1.1 to 2.6 eV narrower than the measured band gap."}, "values": {"band_gap_eV": 5.23, "gap_type": "indirect, but nearly direct", "valence_top_at": "M", "conduction_bottom_at": "Γ", "least_direct_gap_eV": 5.25, "least_direct_gap_at": "Γ", "band_gap_with_spin_orbit_eV": 5.16}, "structure": {"cell": {"a": 5.403, "c": 9.994}, "sites": [["Ag", "2b", 0, 0, 0], ["Mg", "2c", "1/3", "2/3", 0.25], ["Sc", "2d", "2/3", "1/3", 0.25], ["F", "12i", 0.0044, 0.3758, 0.1436]], "relaxed_in": "r²SCAN", "starting_structure": "a calculated one from the Alexandria database"}, "ground_state": {"method": "r²SCAN", "program": "dft", "energy_above_hull_meV_per_atom": 52, "band_gap_eV": 3.66, "magnetic_order": "none"}, "notes_on_the_results": {"notes": ["The gap with spin–orbit coupling is HSE06's, less the 0.07 eV that the coupling takes from the gap in r²SCAN on this structure."]}, "run_times": {"this_property": ["HSE06 single point with band energies (18 atoms, 32 k-points, bands at 1 k-point): 30 s on 16 vCPUs (AMD EPYC).", "r²SCAN+SOC single point with band energies (18 atoms, 48 k-points, with a search for the band edges over many further k-points): 14 s on 16 vCPUs (AMD EPYC).", "Together these used 12 vCPU-minutes.", "Of these, the runs added for a study of the band edges with spin–orbit coupling (methods run: r²SCAN+SOC) used 3.7 vCPU-minutes.", "A calculation may also rest on runs that weren't added for it."]}}